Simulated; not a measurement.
{"formula": "Cs2GdTmS4", "space_group": "P-3m1", "property": "effective masses", "method": {"name": "r²SCAN+rVV10 without spin–orbit coupling or phonons, as the bare bands' conductivity masses, averaged over each edge's carriers at 300 K", "program": "Our DFT code and BoltzTraP2 26.3.1", "known_error": "We have no test on magnets, whose masses depend strongly on the functional."}, "notes": ["A carrier's mass is the harmonic mean over directions.", "The distance to the next band is the least at one k-point, among the states within 0.1 eV of the edge.", "The masses are averaged over magnetic domains.", "Spin–orbit coupling on its heavy atoms can change the masses markedly.", "Real 4f levels, which are left out, can lie within the gap, and then take the place of a band edge.", "The moments are held in their order, which a real crystal may have lost at 300 K. Another order, even of nearly the same energy, can halve or double a heavy mass.", "The remaining notes are on the crystal's structure and ground state.", "Tm is calculated as trivalent, with its 4f electrons held in the core, so their moment and levels are left out. Its PAW file is pslibrary's, regenerated with an added f projector that was set by agreement with VASP.", "Tm's empty 4f level may really lie below the conduction band, and narrow the gap.", "The gap in r²SCAN+rVV10 is usually too narrow, unless a real 4f level lies inside it.", "r²SCAN+rVV10 can choose the wrong magnetic order, or give one to a crystal that really has none."], "structure": {"cell": {"a": 4.049, "c": 16.007}, "sites": [["Cs", "2d", "1/3", "2/3", 0.2522], ["Gd", "1a", 0, 0, 0], ["Tm", "1b", 0, 0, 0.5], ["S", "2d", "1/3", "2/3", 0.589], ["S", "2d", "1/3", "2/3", 0.9061]], "relaxed_in": "r²SCAN+rVV10", "starting_structure": "a calculated one from the Open Quantum Materials Database"}, "values": {"electron_mass_mₑ": 0.56, "electron_masses_by_direction_mₑ": {"in the ab plane": 0.54, "along c": 0.61}, "electron_density_of_states_mass_mₑ": 0.97, "effective_density_of_conduction_states_at_300_K_per_cm3": 2.4e+19, "distance_to_the_next_conduction_band_of_its_spin_eV": 0.03, "hole_mass_mₑ": 1.4, "hole_masses_by_direction_mₑ": {"in the ab plane": 0.96, "along c": 8.7}, "hole_density_of_states_mass_mₑ": 3.8, "effective_density_of_valence_states_at_300_K_per_cm3": 1.8e+20, "distance_to_the_next_valence_band_of_its_spin_eV": 0.0}, "ground_state": {"method": "r²SCAN+rVV10", "program": "our DFT code", "energy_above_hull_meV_per_atom": 3, "magnetic_order_without_the_4f_moments_of_Tm": "antiferromagnetic"}, "notes_on_the_results": {"notes": ["Two bands of one spin meet at the valence top, to within 5 meV.", "The magnetic cell is twice as large as the crystal's primitive cell. That folds the bands, so the next band can be the same one, brought from another wavevector."]}, "run_times": {"this_property": ["Our DFT code, r²SCAN+rVV10 single point with band energies, 7 runs (16 atoms, 150 k-points, spin-polarised): from 42 s (bands at 1 k-point) to 1.9 min (bands at 320 k-points) on 16 vCPUs, summing to 9.0 min.", "BoltzTraP2, band interpolation and Boltzmann transport (16 atoms, 22 bands, 762 irreducible k-points): 24 s on 4 vCPUs (Intel Xeon).", "Together these used 2.4 vCPU-hours."]}}